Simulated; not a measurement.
{"property": "adsorption energy beyond DFT", "adsorbate": "RuO4", "adsorbate_name": "ruthenium tetroxide", "adsorbate_formula": "O4Ru", "surface": "bare anatase TiO₂(101)", "series": ["Adsorption of compounds of Ru on bare anatase TiO₂(101), changing the ligands", "Adsorption of RuO4 on bare oxides, changing the oxide"], "definition": "The energy of the slab with one adsorbate, less those of the relaxed clean slab and the free adsorbate, so that a negative one means binding. It has no zero-point, thermal or spin–orbit term.", "slab": "The slab was cut from the bulk crystal, with 4 corrugated layers, of which the lowest is held. Its back is bare and relaxed. Its cell has 96 O and 48 Ti, and one adsorbate on one side, which is 0.86 per nm².", "structures": "A value beyond DFT is from single points on r²SCAN+rVV10's lattice and structures, and not at its own minimum. The structure with the adsorbate is the lowest found in which it stays whole, from poses that learned potentials proposed. 2 of its O are each bonded to 1 Ti of the surface.", "methods": {"RPA": "Exact exchange and the RPA's correlation on PBEsol's orbitals, with PAW, cutoffs of 570 eV for the orbitals and 200 eV for the response, and the DFT code's own corrections for that cutoff and for the mesh. It takes the whole slab, without spin, in a cell 28 Å high, with the Γ point, and the free adsorbate in a box. rSE adds renormalised single excitations.", "the functionals": "Plane-wave PAW DFT, with a dipole correction and Gaussian smearing of 0.01 eV, extrapolated to none. r²SCAN+rVV10 relaxed the slabs at a cutoff of 570 eV with the Γ point. rev-vdW-DF2, RPBE-D3, HSE06-D3 and ωB97M-V are self-consistent single points on those structures, at 510 eV (570 for ωB97M-V). D3 is the dftd3 library's, with zero damping for RPBE and Becke–Johnson damping for HSE06. The free adsorbate is in a box, at Γ. The DFT code's cutoffs are the middle of a smooth edge, and its single points have its search for lower electronic states. The slab's runs have no spin, and that with the adsorbate was tested for a magnetic state."}, "known_errors": {"beyond DFT": "This sort of face and adsorbate is unchecked against measurements. Against 13 measured energies of small molecules on bare TiO₂, RPA+rSE erred by 0.23 eV (29%) on average, nearly all by binding too strongly, which missed our marks; RPA erred by 0.06 eV (8%) on average, which met our marks; r²SCAN+rVV10 erred by 0.14 eV (18%) in the same cases. rSE can overshoot in bonds to a metal with an empty d shell. In 76 adsorptions on covalent faces, mostly weak ones (with a median of 0.4 eV), correcting a cluster to CCSD(T) moved RPA+rSE by 0.03 eV (6%) on average, and the RPA alone lay 0.09 eV (17%) from the result. In tests of convergence alone, a finer mesh or a higher response cutoff moved the RPA by 0.01 eV (1%) on average.", "the functionals": "Against 25 measured energies of small molecules on bare MgO, TiO₂ and ZnO, r²SCAN+rVV10 passed our check. It missed them by 0.12 eV on average (20% of their mean), always binding too strongly, and changes between like cases by 0.08 eV (23%). The other methods' errors in the energies were 9% in rev-vdW-DF2, 17% in RPBE-D3, 24% in HSE06-D3 and 19% in ωB97M-V. None of those adsorbates had Ru, so this case counts as unchecked. In 76 adsorptions of molecules on silicon and, less often, its oxide and nitride, mostly weak ones, the mean differences from our values corrected to CCSD(T) were 8% (0.05 eV) for r²SCAN+rVV10, 10% for rev-vdW-DF2, 12% for ωB97M-V, 15% for RPBE-D3 and 17% for HSE06-D3. In 70 random cases, two searches that were at least as thorough as this one differed by over 0.05 eV in five (by up to 1.2 eV, or about 50%), and in a sixth only one of them found a minimum with the molecule whole. So a lower structure is missed in a few per cent or more. In 25 cases, 1.3 to 2 times the area moved the energy by 0.02 eV on average (1%), and 0.19 at most. In 27 cases on nine crystalline faces, a slab half as thick again moved it by 0.01 eV on average (1%) and 0.08 at most, but on rutile TiO₂(110) the thickness moved it by up to 0.3 eV (12%)."}, "adsorption_energy_eV": {"RPA+rSE": -0.94, "RPA": -0.62, "r²SCAN+rVV10": -0.84, "rev-vdW-DF2": -0.62, "RPBE-D3": -0.71, "HSE06-D3": -0.81, "ωB97M-V": -0.73}, "agreement": "All the methods agree on the sign.", "parts_of_RPA+rSE_eV": {"without_correlation": 0.43, "RPA_correlation": -1.05, "single_excitations": -0.32}, "structure": {"about": "In Å, from the slab's nearest atom, with z along the outward normal.", "cell_ang": [[11.325, 0.0, 0.0], [0.0, 10.247, 0.0], [0.0, 0.0, 30.0]], "adsorbate": ["Ru 1.90 -1.30 3.12", "O 3.28 -1.01 2.18", "O 0.52 -1.01 2.17", "O 1.89 -2.87 3.71", "O 1.89 -0.23 4.41"], "nearest_atoms_of_the_slab": ["Ti 0.00 0.00 0.00", "Ti 3.81 0.00 0.00", "O 1.90 -0.45 -0.01", "O 1.90 -3.47 0.80", "O 0.04 1.62 0.85", "O 0.01 -1.95 -0.62", "O 3.77 1.62 0.85", "O 3.80 -1.95 -0.61", "O -1.88 -0.51 0.21", "O 5.69 -0.51 0.20", "Ti 1.90 -2.32 -0.68", "O -1.87 -3.51 0.83", "O 5.68 -3.51 0.83", "Ti -1.87 -2.34 -0.59", "Ti 5.68 -2.34 -0.59"]}, "run_times": ["the RPA on PBEsol's orbitals, in the DFT code (149 atoms): 87 s on one H100.", "the RPA on PBEsol's orbitals, in the DFT code (144 atoms): 79 s on one H200.", "the RPA on PBEsol's orbitals, for the free adsorbate, in the DFT code (5 atoms): 15 s on one H200."]}